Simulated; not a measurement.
{"formula": "Sr2CaWO6", "space_group": "P2_1/c", "property": "Seebeck coefficient against doping and temperature", "of": {"carriers": "electrons"}, "method": {"name": "Boltzmann equation at a constant relaxation time, on r²SCAN's bands with spin–orbit coupling", "program": "The DFT code and BoltzTraP2 26.3.1", "known_error": "In our only tests with gaps over 1 eV in r²SCAN, on three oxides and TiCoSb, whose gaps reach 2.2 eV, it fell short of all 14 measured coefficients, typically by a third. Our checks add no k-points between the lines that a note describes, so a value can occasionally be off by several times what they show, above all where many bands cross near an edge, as in a supercell."}, "notes": ["Each mass is that of one parabolic band with as many electrons and the same conductivity or Seebeck coefficient.", "The values without an axis are for grains of all orientations side by side. In so low a symmetry the axes are the conductivity's principal ones, which are found anew at each doping and temperature.", "While one sign of carrier conducts, the coefficient depends on how the relaxation time changes with energy, and not on its length. The second set of values has scattering in proportion to the density of states, which in doped crystals missed measurements by more, nearly always falling short, and sometimes had the wrong sign.", "Doping only moves the Fermi level in the static crystal's bands, which is crude at 10²¹ per cm³. Phonon drag and polarons are left out, and whether the crystal can be so doped or so heated isn't calculated.", "The remaining notes are on the crystal's structure and ground state.", "In a wide-gap oxide of Ti, V, Nb, Ta, Mo or W, the gap in r²SCAN is typically 0 to 15% below the measured edge of absorption, by our tests."], "caution": "Some of these results are doubtful; see the notes after them.", "values": {"net_doping_per_cm3": [1e+18, 1e+19, 1e+20, 1e+21], "seebeck_coefficient_microvolt_per_K": {"300 K": [-559, -365, -198, -92], "600 K": [-705, -507, -316, -150], "900 K": [-765, -567, -370, -183]}, "seebeck_coefficient_with_scattering_by_density_of_states_microvolt_per_K": {"300 K": [-460, -264, -93, -26], "600 K": [-585, -388, -199, -66], "900 K": [-664, -466, -271, -105]}, "seebeck_coefficient_by_axis_microvolt_per_K": {"best conducting": {"300 K": [-548, -353, -185, -101], "600 K": [-693, -496, -305, -156], "900 K": [-760, -562, -366, -186]}, "second": {"300 K": [-551, -356, -188, -87], "600 K": [-712, -516, -330, -147], "900 K": [-774, -576, -378, -183]}, "third": {"300 K": [-591, -397, -229, -87], "600 K": [-711, -512, -312, -146], "900 K": [-760, -562, -365, -180]}}, "conductivity_over_relaxation_time_1e18_per_ohm_m_s": {"300 K": [0.022, 0.22, 2.1, 17], "600 K": [0.017, 0.17, 1.7, 15], "900 K": [0.014, 0.14, 1.4, 12]}, "conductivity_over_relaxation_time_by_axis_1e18_per_ohm_m_s": {"best conducting": {"300 K": [0.028, 0.28, 2.5, 18], "600 K": [0.02, 0.2, 1.9, 16], "900 K": [0.015, 0.15, 1.5, 13]}, "second": {"300 K": [0.023, 0.22, 2.1, 17], "600 K": [0.017, 0.17, 1.7, 15], "900 K": [0.014, 0.14, 1.4, 13]}, "third": {"300 K": [0.016, 0.16, 1.7, 15], "600 K": [0.016, 0.16, 1.6, 13], "900 K": [0.012, 0.12, 1.2, 11]}}, "fermi_level_above_the_conduction_band_bottom_eV": {"300 K": [-0.09, -0.03, 0.04, 0.15], "600 K": [-0.27, -0.15, -0.03, 0.12], "900 K": [-0.48, -0.3, -0.12, 0.08]}, "conductivity_mass_in_electron_masses": {"300 K": [1.3, 1.3, 1.4, 1.7], "600 K": [1.6, 1.6, 1.7, 1.9], "900 K": [2.0, 2.0, 2.1, 2.3]}, "seebeck_mass_in_electron_masses": {"300 K": [1.7, 1.7, 2.0, 3.3], "600 K": [2.6, 2.6, 2.7, 3.0], "900 K": [2.7, 2.7, 2.7, 2.8]}, "highest_power_factor_over_relaxation_time_1e10_W_per_m_K2_s": {"300 K": 14, "600 K": 33, "900 K": 41}, "doping_at_that_power_factor_per_cm3": {"300 K": 9e+20, "600 K": 1e+21, "900 K": 1e+21}, "seebeck_coefficient_at_that_power_factor_microvolt_per_K": {"300 K": -95, "600 K": -150, "900 K": -183}, "with_a_coefficient_of_at_least_100_microvolt_per_K": {"highest_power_factor_over_relaxation_time_1e10_W_per_m_K2_s": {"300 K": 14}, "doping_at_that_power_factor_per_cm3": {"300 K": 8e+20}, "seebeck_coefficient_at_that_power_factor_microvolt_per_K": {"300 K": -101}}, "gap_of_these_bands_eV": 3.55}, "structure": {"cell": {"a": 5.759, "b": 5.876, "c": 10.026, "beta": 125.22}, "sites": [["Sr", "4e", 0.2391, 0.0426, 0.7485], ["Ca", "2a", 0, 0, 0], ["W", "2d", 0.5, 0, 0.5], ["O", "4e", 0.1918, 0.1874, 0.4602], ["O", "4e", 0.2691, 0.7325, 0.4524], ["O", "4e", 0.3557, 0.0271, 0.2733]], "relaxed_in": "r²SCAN", "starting_structure": "a measured one from the Crystallography Open Database"}, "ground_state": {"method": "r²SCAN", "program": "dft", "energy_above_hull_meV_per_atom": 0, "magnetic_order": "none"}, "notes_on_the_results": {"notes": ["The bands have a gap of 3.55 eV, against a gap of 3.59 eV without spin–orbit coupling.", "Within 0.3 eV of their bottom, the conduction bands have minima at Γ (one valley), at the zone-boundary point k = (0.5, 0.5, −0.5) (one valley, 0.06 eV higher), at the zone-boundary point k = (0.5, 0.5, −0.5) (one valley, 0.10 eV higher), at Γ (one valley, 0.18 eV higher) and further off at other points. Here k is in the reciprocal axes of the conventional cell. Valleys with a barrier of under 15 meV between them count as one. Where two bands cross, the interpolation can make the crossing look like a valley.", "The sums count the calculated bands' states within 1.2 eV of the band edges, with BoltzTraP2's limit on the Fermi function's argument (fd._FD_XMAX) set to 60. For the second set, our script finds the mean squared velocity at each energy in bins of 0.005 meV, on up to eight randomly shifted k-meshes.", "BoltzTraP2 interpolated the bands from 538 k-points that symmetry leaves distinct, and misses further points near the edges by about 1 meV. The crystal's lattice planes lie up to 8.2 Å apart, so each k-point near a band edge was put on a line of 12 across the zone, at right angles to those planes. As a check, the sums were repeated with lines of half as many, and with a Fourier series that is smoother from one line to the next, each time with other random shifts. That changes the given tables of Seebeck coefficients and conductivities by 1% or less, with a coefficient's size taken as at least 86 μV/K and at most 500.", "The highest power factor is sought among the dopings of 10¹⁷ to 10²¹ per cm³ that give the coefficient the carriers' own sign, and leave the Fermi level within 0.5 eV of the gap. At 600 and 900 K it is still rising at one of those limits. At 300 K its coefficient is under 100 μV/K in size, so the carriers' own conduction of heat would leave a poor thermoelectric."]}, "run_times": {"this_property": ["r²SCAN+SOC single point with band energies, 2 runs (20 atoms, 36 k-points): 28 s (bands at 48 k-points) and 68 s (bands at 155 k-points) on 16 vCPUs (AMD EPYC).", "r²SCAN+SOC single point with band energies, 2 runs (20 atoms, 36 k-points): 2.0 min (bands at 190 k-points) and 2.1 min (bands at 191 k-points) on 16 vCPUs (Intel Xeon).", "BoltzTraP2, band interpolation and Boltzmann transport, 3 runs (20 atoms, 23 bands): from 34 s (274 irreducible k-points) to 36 s (538 irreducible k-points) on 4 vCPUs (AMD EPYC), summing to 1.8 min.", "BoltzTraP2, band interpolation and search for valleys (20 atoms, 23 bands, 163 irreducible k-points): 2 s on 4 vCPUs (Intel Xeon).", "Together these used 98 vCPU-minutes."]}}